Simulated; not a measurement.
{"formula": "BaAg2SnSe4", "space_group": "I222", "property": "spin–orbit splittings at the band edges", "method": {"name": "r²SCAN with spin–orbit coupling", "program": "dft", "known_error": "In our tests on 11 semiconductors with no atom heavier than tellurium, r²SCAN's split-off energies were typically 5% under the measured ones (in Carrier and Wei, arXiv:cond-mat/0403409), while its gaps are usually too narrow, and its spin splittings have had only one test against measurement (Sakano et al., arXiv:1205.3005)."}, "notes": ["The bands, and so the gap, were made self-consistent with spin–orbit coupling, with no atom moved.", "Coordinates of k are in the reciprocal axes of the conventional cell.", "The remaining notes are on the crystal's structure and ground state.", "r²SCAN+rVV10 puts Cu's and Ag's filled d levels too high, so such a compound's gap is typically 0.6 to 1.1 eV too narrow, and can close."], "caution": "Some of these results are doubtful; see the notes after them.", "values": {"r²SCAN_gap_without_the_coupling_eV": 0.42, "r²SCAN_gap_with_the_coupling_eV": 0.42, "valence_top_at": "zone-boundary point k = (0, 0, 1)", "conduction_bottom_at": "Γ", "valence_spin_splitting_meV": 0, "valence_spin_splitting_coefficient_α_eV_Å": 0.05, "conduction_spin_splitting_meV": 0, "conduction_spin_splitting_coefficient_α_eV_Å": 0.05}, "measured": ["Measured: band gap 1.42 eV (298 K, diffuse reflectance)."], "structure": {"cell": {"a": 7.14, "b": 7.463, "c": 8.339}, "sites": [["Ag", "4i", 0, 0, 0.3208], ["Ba", "2b", 0.5, 0, 0], ["Sn", "2d", 0, 0.5, 0], ["Se", "8k", 0.205, 0.3019, 0.1738]], "relaxed_in": "r²SCAN+rVV10", "starting_structure": "a measured one from the Crystallography Open Database"}, "ground_state": {"method": "r²SCAN+rVV10", "program": "dft", "energy_above_hull_meV_per_atom": 0, "magnetic_order": "none"}, "notes_on_the_results": {"notes": ["r²SCAN's gap with the coupling, 0.42 eV, is well under HSE06's with spin–orbit coupling, 0.86, which can make the spin splittings many times too large.", "Without the coupling, neither edge is a threefold level that lies clear of the other bands, so no split-off energy is given.", "Spins at the valence edge: the band's two branches lie within 1 meV of each other. Near the zone-boundary point k = (0, 0, 1) they part by 2αk, with a linear coefficient α of 0.05 eV Å across [1 0 0] and next to nothing along it. The spins point towards the point or away from it, in a radial pattern, one way where k lies along [1 0 0] and the other way where it lies across that. Their component along any one axis makes up at most 66% of their squared length, with each direction of k weighted by its splitting squared. By the same measure, Rashba's pattern makes up 0%.", "Spins at the conduction edge: the band's two branches lie within 1 meV of each other. Near Γ they part by 2αk, with a linear coefficient α of 0.05 eV Å along [1 0 0] and next to nothing across it. The spins turn the opposite way to k as k goes round the point, in Dresselhaus's pattern. Their component along any one axis makes up at most 89% of their squared length, with each direction of k weighted by its splitting squared. By the same measure, Rashba's pattern makes up 0%."]}, "run_times": {"this_property": ["r²SCAN single point, 2 runs (8 atoms): 7 s (45 k-points) and 13 s (192 k-points) on 4 vCPUs (AMD EPYC).", "r²SCAN single point with band energies, 2 runs (8 atoms, 108 k-points): 13 s (bands at 8 k-points) and 33 s (bands at 95 k-points) on 4 vCPUs (AMD EPYC).", "r²SCAN+SOC single point with band energies (8 atoms, 4×4×4 k-mesh, with a search for the band edges over many further k-points): 36 s on 16 vCPUs (AMD EPYC).", "Together these used 14 vCPU-minutes."]}}